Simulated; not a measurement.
{"formula": "Ga2CrVO6", "space_group": "R3", "property": "spontaneous polarisation and its reversal", "method": {"name": "r²SCAN+U (U = 1 eV on Cr and 1 eV on V), by the Berry phase along a path from a relaxed non-polar structure, at 0 K", "program": "The DFT code, with our own scripts for that structure, the path, the branch and the barrier", "known_error": "In our tests on 22 ferroelectric phases, the polarisation at 0 K was typically 28% from the one measured at finite temperature and usually too high, by half or more in all five with barriers under 5 meV per atom. At worst it was 6.6 times the measured one in SrBi₂Ta₂O₉ and 3.5 times in Sn₂P₂S₆, or 1.9 and 2.3 times other published values, which we took up only after seeing those misses. No measurement tests the barrier or the field."}, "notes": ["The polarisation is the change from the reference, a non-polar structure halfway to the reversed crystal, on the one branch that the Berry phase follows over 10 points of a path from there to the crystal, which are interpolated and not relaxed. It is the charge that this route carries, and one that moves other atoms, or turns whole molecules, can give another size or the opposite sign.", "The shifts of the crystal's sites run from the reference to the crystal, and are measured from the mean of the O atoms.", "References were sought only in the crystal's primitive cell. An antipolar order that needs a larger cell wasn't tried, and could lie far lower, even below the crystal.", "The remaining notes are on the crystal's structure and ground state.", "In our tests on oxides, the gap in r²SCAN with a U missed measured ones by 0.5 eV on average, and was about as often too wide as too narrow.", "r²SCAN+U can choose the wrong magnetic order, or give one to a crystal that really has none."], "caution": "Some of these results are doubtful; see the notes after them.", "structure": {"cell": {"a": 5.021, "c": 13.543}, "sites": [["Ga", "3a", 0, 0, 0], ["Ga", "3a", 0, 0, 0.4977], ["Cr", "3a", 0, 0, 0.7038], ["V", "3a", 0, 0, 0.2074], ["O", "9b", 0.0012, 0.3055, 0.1064], ["O", "9b", 0.0053, 0.7001, 0.6073]], "relaxed_in": "r²SCAN+U (U = 1 eV on Cr and 1 eV on V)", "starting_structure": "a calculated one from the Alexandria database"}, "values": {"spontaneous_polarisation_μC_per_cm2": 93.0, "switching_barrier_upper_bound_meV_per_atom": 127, "polar_well_depth_upper_bound_meV_per_atom": null, "ideal_switching_field_upper_bound_MV_per_cm": null, "its_components_along_the_axes_μC_per_cm2": {"c": 93.0}, "quanta_between_branches_μC_per_cm2": {"c": 220}, "shifts_along_the_polarisation_Å": {"Ga1": 0.14, "Ga2": 1.45, "Cr": 0.18, "V": 0.23, "O1": 0.12, "O2": -0.12}, "reference_band_gap_eV": 1.49, "reference_energy_above_the_crystal_meV_per_atom": null, "reference_structure": {"space_group": "R-3", "cell": {"a": 5.05, "c": 14.051}, "sites": [["Ga", "6c", 0, 0, 0.2999], ["Cr", "3a", 0, 0, 0], ["V", "3b", 0, 0, 0.5], ["O", "18f", 0.0122, 0.3146, 0.5923]]}}, "ground_state": {"method": "r²SCAN+U", "program": "dft", "energy_above_hull_meV_per_atom": 33, "magnetic_order": "ferromagnetic"}, "notes_on_the_results": {"notes": ["Those differ slightly, which adds to the error of any difference between the runs, and can by itself fail a check.", "Relaxed with its symmetry held, the reference came out 42.6 meV per atom above the crystal. It is given with its own axes, origin and order of sites.", "The path has a hump, 46% of the way from the crystal to the reference. It may be far smaller or absent on a better path, and another route could be easier. Without the hump, the barrier would be the reference's own height.", "The ideal field, which is too unsure to be given as a value, came out as at most 71.6 MV/cm, from the path's steepest slope of the energy against the polarisation, with the whole crystal turning over at once. Real crystals switch at far lower fields, by moving the walls between domains, if they don't break down first.", "The path has a gap at every point that was calculated.", "Another reference, in space group R32, lies 342 meV per atom above the crystal. Its unrelaxed path's barrier is 342 meV per atom. By that route the polarisation would be 127 μC/cm² along −c, since other atoms end in other places, and so more or less charge is carried across the crystal.", "With a U this crystal's electrons have several states, which weren't searched again in the reference. That could therefore lie lower, so its energy, the well's depth and the field aren't given as values. Where a reference slides back into the crystal, it is relaxed again from a symmetric filling of the orbitals, which can leave it tens of meV per atom too high."]}, "run_times": {"this_property": ["r²SCAN+U relaxation, 2 runs (10 atoms, spin-polarised): 10 s (6×6×6 k-mesh, 2 steps) and 19 s (98 k-points, 9 steps) on 16 vCPUs (Intel Xeon).", "r²SCAN+U relaxation (10 atoms, 108 k-points, spin-polarised, 6 steps): 46 s on 4 vCPUs (Intel Xeon).", "r²SCAN+U single point (10 atoms, 432 k-points, spin-polarised): 11 s on 16 vCPUs (Intel Xeon).", "r²SCAN+U single point (10 atoms, 432 k-points, spin-polarised): 51 s on 4 vCPUs (Intel Xeon).", "r²SCAN+U single point with band energies, 5 runs (10 atoms, 432 k-points, spin-polarised): from 13 s (bands at 57 k-points) to 33 s (bands at 82 k-points) on 16 vCPUs (Intel Xeon), summing to 1.8 min.", "r²SCAN+U single point with band energies (10 atoms, 432 k-points, bands at 45 k-points, spin-polarised): 76 s on 4 vCPUs (Intel Xeon).", "r²SCAN+U single point with Berry-phase polarisation, 15 runs (10 atoms, 7×7×7 k-mesh, spin-polarised): 26 to 64 s each on 4 vCPUs (Intel Xeon), summing to 11 min.", "r²SCAN+U single point with Berry-phase polarisation, 3 runs (10 atoms, 7×7×7 k-mesh, spin-polarised): 3.0 to 3.1 min each on 4 vCPUs (Intel Xeon), summing to 9.2 min.", "Together these used 2.2 vCPU-hours."]}}